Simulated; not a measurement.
{"formula": "CeSb2", "space_group": "Cmce", "property": "Mössbauer parameters", "of": {"nucleus": "121Sb"}, "method": {"name": "r²SCAN+rVV10", "program": "dft", "known_error": "In our tests its isomer shifts missed 16 measured ones by 0.5 mm/s on average, and its quadrupole couplings missed 83 measured ones of various elements, three of them Sb's, by 10% in the median."}, "notes": ["The parameters are for atoms at rest. Velocities are for the γ ray of 37.13 keV. The coupling is eQVzz, for the ground level's tabulated quadrupole moment Q of −543 mb (Stone, IAEA, INDC(NDS)-0833, 2021). A site's number counts its element's sites in the structure's order.", "The hyperfine field rests on the calculated magnetic order, leaves out its orbital and dipolar parts, and isn't given as a value. At Sb in Pd₂MnSb it was 15% too large (Phys. Rev. C 13, OSTI 7362589).", "The isomer shift is against InSb, from the density at the nucleus by a straight line that is fitted to the measured shifts of 16 sites. In our tests that line put InSb itself at +0.47 mm/s, and not at zero. How well it ranks similar crystals hasn't been tested.", "Spin–orbit coupling is left out, which can move the gradients at and beside Ce and Sb. In our tests it moved some heavy elements' by next to nothing, and Bi's in Bi₂Se₃ by over half.", "The gradients are those of the magnetic state, whose order, uneven filling of the orbitals or slight distortion can give a site a gradient or an asymmetry that the structure's symmetry forbids.", "The remaining notes are on the crystal's structure and ground state.", "r²SCAN leaves the 4f electron of trivalent Ce at the Fermi level, which can make an insulator a metal. A partly filled 4f shell has several states in r²SCAN, and a calculation can end in one that is up to 0.1 eV per atom above the lowest.", "r²SCAN+rVV10 can give a metal moments that are too large, or that the real one lacks, and can choose the wrong order."], "caution": "The crystal's structure or ground state is in some doubt; see the notes after the results.", "values": {"sites": {"Sb1": {"isomer_shift_mm_per_s": -1.09, "quadrupole_coupling_mm_per_s": 16.93, "Vzz_1e21_V_per_m2": -38.6, "asymmetry": 0.02, "Vzz_axis": "along c", "contact_hyperfine_field_T": null}, "Sb2": {"isomer_shift_mm_per_s": 0.15, "quadrupole_coupling_mm_per_s": -16.73, "Vzz_1e21_V_per_m2": 38.2, "asymmetry": 0.03, "Vzz_axis": "towards a neighbouring Sb", "contact_hyperfine_field_T": null}}, "mean_isomer_shift_mm_per_s": -0.47}, "structure": {"cell": {"a": 6.28, "b": 6.157, "c": 18.177}, "sites": [["Ce", "8f", 0, 0.1376, 0.1103], ["Sb", "8e", 0.25, 0.3746, 0.25], ["Sb", "8f", 0, 0.133, 0.4362]], "relaxed_in": "r²SCAN+rVV10", "starting_structure": "a calculated one from the Materials Project"}, "ground_state": {"method": "r²SCAN+rVV10", "program": "dft", "energy_above_hull_meV_per_atom": 0, "magnetic_order": "ferromagnetic", "kind_of_order_is_decided_in_this_method": false}, "notes_on_the_results": {"notes": ["At Sb1 the calculation gives a contact hyperfine field of −7.4 T, counted as positive along the crystal's net spin moment.", "At Sb2 the calculation gives a contact hyperfine field of −6.8 T, counted as positive along the crystal's net spin moment.", "By Löwdin's projections, Sb1's valence shell holds 1.66 s and 3.35 p electrons, of which the p orbital along the axis of Vzz holds 1.36 electrons, and the two across it 1.00 each on average; Sb2's valence shell holds 1.58 s and 3.57 p electrons, of which the p orbital along the axis of Vzz holds 0.94 electrons, and the two across it 1.32 each on average. These counts move charge from anions to cations, so they compare only between sites with like neighbours, and to about 0.03 electron. In our tests such counts followed large changes of a gradient, but not always those of about 10%. In a few test crystals an s electron was worth about −19 mm/s of shift, and a p electron +1.", "The remaining notes are on the crystal's structure and ground state.", "Only estimates put some other structures of this formula higher, so one may still be lower. They rest partly on a stored DFT result in the DFT code's r²SCAN, shifted by a fit to the scale of the DFT code's r²SCAN+rVV10, and partly on structures that a learned potential relaxed, and DFT didn't.", "The magnetic order is undecided, since the lowest states are too close to rank with confidence.", "A distortion to a lower symmetry shifts atoms by up to 0.01 Å, which is averaged out in the structure that is given."]}, "run_times": {"this_property": ["r²SCAN+rVV10 single point with electric field gradients, with its SCF unconverged, 3 runs (24 atoms, spin-polarised): from 28 min (128 k-points) to 2.9 h (288 k-points) on 16 vCPUs (AMD EPYC), summing to 4.9 h.", "r²SCAN+rVV10 single point with electric field gradients, 2 runs (24 atoms, spin-polarised): 64 min (128 k-points) and 91 min (288 k-points) on 32 vCPUs (Intel Xeon).", "r²SCAN+rVV10 single point, with its SCF unconverged (24 atoms, 128 k-points, spin-polarised): 36 min on 16 vCPUs (AMD EPYC).", "r²SCAN+rVV10 single point (24 atoms, 128 k-points, spin-polarised): 61 min on 32 vCPUs (Intel Xeon).", "Together these used 203 vCPU-hours."]}}